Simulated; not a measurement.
{"formula": "Y2PtAg", "space_group": "Fm-3m", "property": "orbital make-up of the electronic states", "method": {"name": "r²SCAN, with Löwdin's projections of the states", "program": "our DFT code", "known_error": "In our tests on 61 crystals, our DFT code and VASP agreed within 0.05 eV on a centre and 1 point on a share nine times in ten, but another choice of orbitals often changes a share by 10 to 60% of itself, and typically moves a centre by 0.1 eV, or by 0.3 for an early metal's d and 0.7 for a metal's p."}, "notes": ["Our DFT code projects the states on free atoms' orbitals, made orthogonal by Löwdin's method, and our own script averages over energy, so counts and shares are approximate.", "A shell's centre is the mean energy of the middle 80% of its filled states, over all its element's atoms, and its marks are the means around their 10% and 90% points. Its count includes its share of the bonds, so a formally empty shell has one too.", "Energies are from the Fermi level, and states are counted down to −12 eV, or −17 for Y 4d. A shell may have gaps between its marks, so its centre is a mean and needn't be a level. Weight in a distant band can pull a mark far out, and the centre too.", "Densities of states are of both spins, and are converged to about 5%, except beside narrow peaks and in dips. Those at the Fermi level are averaged over about 0.1 eV, so beside a steep edge they take in its tail.", "The rest of the states lies in shells that aren't named, such as most elements' outer s, or in no orbital, as between the atoms. Most metals' empty p shells aren't projected on, so their neighbours' counts and shares take in part of that weight.", "The d shell of Y is wide enough to take in part of the neighbours' states, so its weight in the filled states and at the Fermi level can be too high.", "These states are calculated without spin–orbit coupling, which would split Pt 5d."], "structure": {"cell": {"a": 7.083}, "sites": [["Y", "8c", 0.25, 0.25, 0.25], ["Pt", "4a", 0, 0, 0], ["Ag", "4b", 0.5, 0.5, 0.5]], "relaxed_in": "r²SCAN", "starting_structure": "a calculated one from the Alexandria database"}, "values": {"filled_shells": {"Y 4d": {"electrons_per_atom": 2.1, "centre_eV": -2.45, "lower_mark_eV": -5.2, "upper_mark_eV": -0.3}, "Pt 5d": {"electrons_per_atom": 9.0, "centre_eV": -3.42, "lower_mark_eV": -4.1, "upper_mark_eV": -2.6}, "Ag 4d": {"electrons_per_atom": 9.7, "centre_eV": -5.51, "lower_mark_eV": -5.8, "upper_mark_eV": -4.8}}, "states_at_the_fermi_level_per_eV_per_atom": 0.61, "mean_states_per_eV_per_atom_in_ranges_from_the_fermi_level": {"−1.5 to 0 eV": 0.49, "−0.3 to 0 eV": 0.57, "0 to 0.3 eV": 0.62, "0 to 1.5 eV": 0.85}, "shares_at_the_fermi_level_percent": {"Y 4d": 57, "Pt 5d": 9, "Ag 4d": 3, "the rest": 31}, "states_at_the_fermi_level_per_eV_per_atom_of_its_element": {"Y 4d": 0.7, "Pt 5d": 0.23, "Ag 4d": 0.067}}, "ground_state": {"method": "r²SCAN", "program": "our DFT code", "energy_above_hull_meV_per_atom": 36, "magnetic_order": "none"}, "notes_on_the_results": {"notes": ["Within 1.5 eV of the Fermi level the density of states, per eV and atom and averaged over about 0.1 eV, is highest (1.58) at +1.30 eV. It stays above half of that from +0.63 to +1.43 eV. Within 1.5 eV of the Fermi level it is lowest (0.13) at the lower end of that range.", "The remaining notes are on the crystal's structure and ground state.", "The crystal lies 36 meV per atom above another structure of this formula, one built by analogy with a form of Nd₂PtAg, in space group P2_1/m."]}, "run_times": {"this_property": ["Our DFT code, r²SCAN single point with density of states (4 atoms, 9×9×9 k-mesh, 16×16×16 k-mesh for the density of states): 15 s on 4 vCPUs (Intel Xeon)."]}}